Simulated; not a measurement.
{"formula": "LaCuGaGe2", "space_group": "I-4m2", "property": "Bader charges", "method": {"name": "r²SCAN, with Bader's analysis of the density", "program": "our DFT code", "known_error": "In our tests on over 100 crystals, our DFT code's and VASP's mean charges of an element differed by 0.01 e in the median, and by about 0.3 e at most, in perchlorates, where our DFT code's match a calculation with all the electrons."}, "notes": ["A Bader charge is not an oxidation state: in a salt it's usually smaller, and in an alloy it also counts how the atoms share the space.", "Our own script averages the atoms' charges, and gives any maximum of the density on a bond between two like atoms of a non-metal or metalloid to those atoms.", "Electrons between the atoms, as in an electride, count as an atom's unless the density has a maximum there."], "structure": {"cell": {"a": 4.15, "c": 11.314}, "sites": [["La", "2a", 0, 0, 0], ["Cu", "2c", 0, 0.5, 0.25], ["Ga", "2d", 0, 0.5, 0.75], ["Ge", "4e", 0, 0, 0.3808]], "relaxed_in": "r²SCAN", "starting_structure": "a calculated one from the Alexandria database"}, "values": {"mean_charges_e": {"La": 1.46, "Cu": -0.1, "Ga": 0.15, "Ge": -0.75}, "mean_basin_volumes_Å3": {"La": 22.6, "Cu": 15.2, "Ga": 16.6, "Ge": 21.5}}, "ground_state": {"method": "r²SCAN", "program": "our DFT code", "energy_above_hull_meV_per_atom": 99, "magnetic_order": "none"}, "run_times": {"this_property": ["Our DFT code, r²SCAN single point with Bader charges (5 atoms, 864 k-points): 39 s on 4 vCPUs (Intel Xeon)."]}}